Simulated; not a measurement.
{"formula": "ZnTiN2", "space_group": "Pna2_1", "property": "phonon spectrum", "method": {"name": "harmonic phonons by finite displacements in r²SCAN", "program": "The DFT code for the forces and phonopy 4.13 for the dynamical matrices, with our own scripts for the force constants, their interpolation and the sums", "known_error": "In our tests of r²SCAN on insulators without moments, the highest optical frequency at Γ, without any longitudinal shift, was typically 1.3% from the measured one (91 crystals) and the entropy at 298 K 1.2% (62), with nine in ten within about 6 and 4%, but one soft polar mode was 30% too low. Those tests had phonopy's usual interpolation, and not this one, which hasn't been tested against measurement. It's least sure for the softest sound waves, which it can make too stiff or too soft, and so for the displacements, above all in layers, chains or molecules."}, "notes": ["The force constants are from frozen waves at 12 distinct wavevectors, on a superlattice that is at least 11 Å across.", "The LO–TO splitting is from Born charges and ε∞ found by perturbation theory with r²SCAN.", "The optical frequencies at Γ are without the shift of the longitudinal modes.", "The sums over the modes are given whether or not the crystal survives to each temperature, and leave out anharmonicity and thermal expansion.", "An instability between the calculated wavevectors could be missed, as could a weak one to a uniform strain.", "The Debye temperature is that of a Debye spectrum with the same mean frequency, and can lie far from the usual one, which rests on the sound waves.", "Wavevectors q are in the reciprocal axes of the conventional cell.", "The remaining notes are on the crystal's structure and ground state.", "The gap in r²SCAN is typically 20 to 30% too narrow, by our tests."], "caution": "The crystal's structure or ground state is in some doubt; see the notes after the results.", "structure": {"cell": {"a": 5.653, "b": 6.525, "c": 5.189}, "sites": [["Zn", "4a", 0.0867, 0.124, 0], ["Ti", "4a", 0.0835, 0.6258, 0.0008], ["N", "4a", 0.0709, 0.6147, 0.6301], ["N", "4a", 0.0896, 0.1349, 0.6058]], "relaxed_in": "r²SCAN", "starting_structure": "a calculated one from the Materials Project"}, "values": {"has_imaginary_modes": false, "highest_frequency_cm-1": 821, "optical_frequencies_at_gamma_cm-1": [124, 125, 129, 136, 154, 157, 158, 171, 174, 193, 201, 204, 206, 229, 269, 275, 324, 326, 332, 339, 351, 431, 437, 445, 451, 462, 475, 477, 510, 546, 552, 559, 579, 582, 590, 600, 605, 609, 609, 619, 638, 641, 754, 759, 770], "highest_longitudinal_frequency_at_gamma_cm-1": 821, "frequencies_at_zone_boundary_cm-1": {"q = (0, 1/2, 0)": [87, 87, 91, 91, 146, 146, 152, 152, 162, 162, 168, 168, 205, 205, 213, 213, 217, 217, 305, 305, 330, 330, 338, 338, 423, 423, 455, 455, 482, 482, 494, 494, 549, 549, 566, 566, 588, 588, 602, 602, 608, 608, 644, 644, 764, 764, 774, 774], "q = (1/2, 0, 0)": [92, 92, 98, 98, 124, 124, 146, 146, 152, 152, 165, 165, 207, 207, 213, 213, 235, 235, 291, 291, 329, 329, 332, 332, 435, 435, 452, 452, 458, 458, 479, 479, 560, 560, 576, 576, 588, 588, 598, 598, 618, 618, 648, 648, 745, 745, 797, 797], "q = (0, 0, 1/2)": [98, 98, 100, 100, 131, 131, 132, 132, 144, 144, 156, 156, 195, 195, 197, 197, 216, 216, 288, 288, 319, 319, 349, 349, 428, 428, 433, 433, 453, 453, 511, 511, 557, 557, 568, 568, 600, 600, 602, 602, 622, 622, 659, 659, 761, 761, 773, 773], "q = (0, 1/2, 1/2)": [115, 115, 125, 125, 129, 129, 136, 136, 139, 139, 151, 151, 195, 195, 208, 208, 235, 235, 274, 274, 315, 315, 344, 344, 414, 414, 446, 446, 454, 454, 512, 512, 547, 547, 577, 577, 599, 599, 604, 604, 610, 610, 679, 679, 751, 751, 779, 779], "q = (1/2, 1/2, 0)": [119, 119, 121, 121, 122, 122, 128, 128, 162, 162, 176, 176, 210, 210, 214, 214, 247, 247, 277, 277, 324, 324, 326, 326, 437, 437, 454, 454, 460, 460, 479, 479, 564, 564, 573, 573, 574, 574, 605, 605, 609, 609, 666, 666, 756, 756, 781, 781], "q = (1/2, 0, 1/2)": [121, 121, 121, 121, 136, 136, 136, 136, 148, 148, 148, 148, 178, 178, 178, 178, 268, 268, 268, 268, 323, 323, 323, 323, 429, 429, 429, 429, 470, 470, 470, 470, 567, 567, 567, 567, 599, 599, 599, 599, 645, 645, 645, 645, 776, 776, 776, 776], "q = (1/2, 1/2, 1/2)": [122, 122, 128, 128, 132, 132, 142, 142, 156, 156, 158, 158, 179, 179, 188, 188, 268, 268, 271, 271, 312, 312, 326, 326, 419, 419, 443, 443, 466, 466, 471, 471, 552, 552, 564, 564, 592, 592, 602, 602, 657, 657, 665, 665, 770, 770, 771, 771]}, "dispersion_cm-1": {"(ζ, 0, 0)": {"ζ = 0": [0, 0, 0, 124, 125, 129, 136, 154, 157, 158, 171, 174, 193, 201, 206, 210, 229, 269, 275, 324, 326, 333, 339, 351, 431, 437, 445, 453, 462, 477, 485, 510, 547, 552, 559, 579, 582, 590, 600, 609, 609, 619, 636, 641, 733, 759, 770, 821], "ζ = 1/4*": [51, 53, 102, 117, 128, 131, 136, 139, 154, 158, 161, 171, 188, 205, 206, 213, 229, 268, 276, 314, 328, 331, 332, 342, 432, 439, 442, 457, 462, 468, 478, 497, 554, 556, 563, 582, 585, 589, 595, 609, 609, 622, 636, 650, 735, 755, 779, 814], "ζ = 1/2": [92, 92, 98, 98, 124, 124, 146, 146, 152, 152, 165, 165, 207, 207, 213, 213, 235, 235, 291, 291, 329, 329, 332, 332, 435, 435, 452, 452, 458, 458, 479, 479, 560, 560, 576, 576, 588, 588, 598, 598, 618, 618, 648, 648, 745, 745, 797, 797]}, "(0, ζ, 0)": {"ζ = 0": [0, 0, 0, 124, 125, 129, 136, 154, 157, 158, 171, 174, 193, 201, 204, 206, 236, 269, 275, 326, 329, 333, 339, 351, 431, 437, 445, 451, 466, 475, 477, 510, 546, 552, 559, 580, 582, 590, 600, 605, 609, 619, 638, 641, 754, 759, 770, 787], "ζ = 1/4*": [46, 47, 89, 121, 123, 140, 142, 148, 152, 162, 170, 173, 200, 201, 211, 213, 228, 241, 290, 319, 330, 332, 336, 347, 424, 432, 445, 466, 468, 475, 485, 505, 541, 561, 562, 568, 580, 594, 601, 605, 609, 614, 630, 650, 758, 762, 768, 783], "ζ = 1/2": [87, 87, 91, 91, 146, 146, 152, 152, 162, 162, 168, 168, 205, 205, 213, 213, 217, 217, 305, 305, 330, 330, 338, 338, 423, 423, 455, 455, 482, 482, 494, 494, 549, 549, 566, 566, 588, 588, 602, 602, 608, 608, 644, 644, 764, 764, 774, 774]}, "(0, 0, ζ)": {"ζ = 0": [0, 0, 0, 124, 125, 129, 136, 154, 157, 158, 171, 174, 193, 201, 204, 212, 229, 269, 275, 324, 329, 333, 339, 351, 431, 438, 451, 462, 469, 475, 477, 510, 546, 552, 569, 579, 590, 600, 605, 608, 609, 614, 638, 641, 754, 759, 770, 781], "ζ = 1/4": [54, 56, 107, 118, 120, 131, 133, 143, 145, 153, 153, 162, 183, 202, 206, 206, 214, 264, 282, 307, 318, 327, 341, 351, 425, 435, 442, 447, 459, 464, 493, 515, 548, 554, 565, 579, 591, 599, 603, 604, 614, 634, 637, 656, 753, 766, 771, 776], "ζ = 1/2": [98, 98, 100, 100, 131, 131, 132, 132, 144, 144, 156, 156, 195, 195, 197, 197, 216, 216, 288, 288, 319, 319, 349, 349, 428, 428, 433, 433, 453, 453, 511, 511, 557, 557, 568, 568, 600, 600, 602, 602, 622, 622, 659, 659, 761, 761, 773, 773]}}, "density_of_states": {"bin_width_cm-1": 50, "percent_of_modes": [0, 3, 15, 12, 7, 5, 9, 0, 7, 8, 2, 12, 9, 3, 1, 8, 0]}, "mean_frequency_cm-1": 389, "mean_frequency_by_element_cm-1": {"Zn": 169, "Ti": 334, "N": 527}, "debye_temperature_of_the_mean_frequency_K": 746, "widest_gap_cm-1": 63, "branch_groups": [{"branches": 24, "range_cm-1": [0, 351], "kinetic_energy_percent": {"Zn": 48, "Ti": 37, "N": 15}}, {"branches": 8, "range_cm-1": [414, 515], "kinetic_energy_percent": {"N": 91}}, {"branches": 12, "range_cm-1": [541, 679], "kinetic_energy_percent": {"N": 80, "Ti": 20}}, {"branches": 4, "range_cm-1": [733, 821], "kinetic_energy_percent": {"N": 90}}], "zero_point_energy_meV_per_atom": 72.4, "vibrational_free_energy_meV_per_atom": {"50 K": 72, "100 K": 71, "200 K": 63, "298 K": 48, "600 K": -33, "1000 K": -195}, "vibrational_entropy_J_per_K_mol_atoms": {"50 K": 0.9, "100 K": 4.2, "200 K": 11.5, "298 K": 17.9, "600 K": 32.5, "1000 K": 44.6}, "isochoric_heat_capacity_J_per_K_mol_atoms": {"50 K": 2.5, "100 K": 7.2, "200 K": 14.1, "298 K": 18.3, "600 K": 22.8, "1000 K": 24.1}, "isochoric_specific_heat_at_298_K_J_per_g_K": 0.517, "mean_on_site_force_constant_N_per_m": {"Zn": 134, "Ti": 406, "N": 252}, "rms_displacement_along_one_axis_at_298_K_Å": {"Zn": 0.08, "Ti": 0.065, "N": 0.075}, "rms_displacement_along_one_axis_at_0_K_Å": {"Zn": 0.042, "Ti": 0.038, "N": 0.053}, "rms_displacement_by_axis_at_298_K_Å": {"Zn": {"a": 0.08, "b": 0.078, "c": 0.082}, "Ti": {"a": 0.061, "b": 0.063, "c": 0.07}, "N": {"a": 0.074, "b": 0.073, "c": 0.078}}}, "ground_state": {"method": "r²SCAN", "program": "dft", "energy_above_hull_meV_per_atom": 0, "magnetic_order": "none"}, "notes_on_the_results": {"notes": ["For the interpolation, each force constant, apart from the dipoles' part, which is summed by Ewald's method, is shared among its pair's periodic images, with weights that fall as the seventh power of their distance, and the shares are then adjusted to meet Born and Huang's conditions of rotational invariance and zero stress. That leaves the modes at the superlattice's own wavevectors as they were calculated.", "The zone's boundary is listed only where a wave doubles the cell. The softest mode there has 58% of its kinetic energy on Zn, 26% on Ti and 16% on N. Zn moves furthest.", "The dispersion's lines are in the reciprocal axes of the conventional cell, and run from Γ up to the wave that doubles the primitive cell. A point with * is interpolated, which is least sure for the lowest branches, and can make a real mode imaginary, or an imaginary one real. At ζ = 0 the longitudinal modes have their shift for that direction.", "The remaining notes are on the crystal's structure and ground state.", "Only estimates put some other structures of this formula higher, so one may still be lower. They rest partly on a stored DFT result in the DFT code's r²SCAN, and partly on a structure that a learned potential relaxed, and DFT didn't."]}, "run_times": {"this_property": ["r²SCAN single point (16 atoms, 128 k-points): 39 s on 4 vCPUs (Intel Xeon).", "r²SCAN single point, 156 runs: from 13 s (16 atoms, 128 k-points) to 2.4 min (64 atoms, 32 k-points) on 16 vCPUs, summing to 1.9 h.", "r²SCAN DFPT permittivity and Born charges with their ground state (16 atoms, 48 k-points, further k-points of its own for the field's response): 13 s on 16 vCPUs (AMD EPYC).", "phonopy, phonon spectrum and thermal properties from given force constants (16 atoms): 4 s on 4 vCPUs (AMD EPYC).", "phonopy, phonon spectrum and thermal properties from given force constants (16 atoms): 12 s on 1 vCPU (Intel Xeon).", "phonopy, phonon density of states from given force constants (16 atoms): 3 s on 1 vCPU (Intel Xeon).", "phonopy, phonon dispersion from given force constants (16 atoms): 1 s on 1 vCPU (Intel Xeon).", "Together these used 30 vCPU-hours."]}}